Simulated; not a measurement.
{"material": "amorphous La₀.₆Al₀.₄O₁.₅ on GaN", "family": "amorphous insulators on GaN and silicon carbide", "design": {"channel": "GaN", "host": "La", "guest": "Al", "share": 0.4, "nitrogen": 0}, "what": "one periodic stack of amorphous La₀.₆Al₀.₄O₁.₅ and GaN(0001), with two interfaces", "formula": "Al17Ga120La25H18N120O72", "method": "Quenched from the melt with the learned potential PET-MAD, and partly relaxed in r²SCAN with the channel's inner planes held. The barriers use this stack's line-up, HSE06 edges for the channel, and dielectric-dependent PBE0 edges for the vibrating glass. The channel is two mirrored halves, whose backs are capped with hydrogen and face each other across a gap.", "check_against_measurements": {"summary": "Barriers for holes were compared with 18 photoemission values from three groups, mostly of simple oxides on GaN. A change of insulator within one group's values was 0.63 eV off, against 1.03 eV for predicting no change, but among the metal oxides alone it was hardly better than predicting no change. Barriers for electrons failed the same check (1.6 eV off, no better than no change), and oxynitrides, the interface's own dipole and the other properties are unchecked.", "properties": {"barrier for holes": {"bar": "missed, with an error in a change of 0.63 eV, where 0.5 was allowed and predicting no change gives 1.03", "least_change_taken_as_resolved": "0.65 eV"}}, "failed": {"barrier for electrons": "an error in a change of 1.63 eV, against a bar of 0.50 and 1.60 for predicting no change"}}, "known_limit": "Against 12 measured cases on GaN and SiC, ten of this method's conduction edges were within about 0.8 eV, as often high as low. MgO's was about 3 eV too low, and that of an oxide of Al and Ti 1.5 eV too high. So a change in the barrier for electrons between insulators was no better than predicting none.", "caveats": ["By our own rule, a cell is partly crystallised if its cations' strongest Bragg peak is over half a perfect crystal's. Glassy ones have 0.15 to 0.4 of it, and some lie between.", "The hybrid's gaps of these glasses can miss those of real films by about 2 eV either way. Silica's is 9.9 eV against a measured 8.9 (Afanas'ev and Stesmans, 2000), and MgO's barriers on GaN are 2.3 eV for holes and 0.1 for electrons, against a measured 1.2 and 2.8 (Supardan and colleagues, 2019)."], "against_photoemission": "This very pair wasn't compared. In the check's La₂O₃ on GaN, the barrier for holes is 0.97 eV below one group's measured value. This design may miss by another amount.", "quench_ps": 13.8, "partly_crystallised": false, "strongest_bragg_peak_of_the_cations": 0.333, "barriers_ev": {"electrons": 1.523, "holes": 1.291}, "r2scan_gap_at_one_k_point_ev": 2.173, "largest_force_left_ev_angstrom": 0.24, "structure_from_learned_potential": {"lattice_angstrom": [[9.567, 5.524, 0.0], [-9.567, 5.524, 0.0], [0.0, 0.0, 47.068]], "sites_fractional": [["Ga", 0.0082, 0.4971, 0.5951], ["Ga", 0.1585, 0.8246, 0.5946], ["Ga", 0.002, 0.0024, 0.5943], ["Ga", 0.168, 0.3347, 0.5921], ["Ga", 0.3343, 0.6696, 0.595], ["Ga", 0.3344, 0.1677, 0.5969], ["Ga", 0.4973, 0.5031, 0.598], ["Ga", 0.6672, 0.8356, 0.5972], ["Ga", 0.5006, 0.0053, 0.597], ["Ga", 0.6705, 0.3374, 0.5968], ["Ga", 0.831, 0.675, 0.5952], ["Ga", 0.8325, 0.1655, 0.5977], ["N", 0.1676, 0.6646, 0.5808], ["N", 0.3292, 0.998, 0.5837], ["N", 0.1705, 0.1681, 0.5815], ["N", 0.3348, 0.5031, 0.5815], ["N", 0.5011, 0.8386, 0.5834], ["N", 0.5017, 0.3357, 0.5841], ["N", 0.6617, 0.667, 0.5824], ["N", 0.8334, 0.0005, 0.5827], ["N", 0.6672, 0.1702, 0.5825], ["N", 0.8393, 0.5054, 0.5845], ["N", 0.9992, 0.8358, 0.5812], ["N", 0.9972, 0.3283, 0.5815], ["Ga", 0.167, 0.6662, 0.5401], ["Ga", 0.3332, 1.0, 0.5415], ["Ga", 0.1675, 0.1664, 0.5403], ["Ga", 0.3346, 0.501, 0.5405], ["Ga", 0.5007, 0.8345, 0.5414], ["Ga", 0.5003, 0.334, 0.5417], ["Ga", 0.6653, 0.6667, 0.5411], ["Ga", 0.8328, 0.0001, 0.5412], ["Ga", 0.667, 0.1671, 0.5413], ["Ga", 0.8342, 0.5008, 0.5416], ["Ga", 0.9998, 0.8336, 0.5402], ["Ga", 0.9986, 0.3321, 0.5403], ["N", 0.0, 0.5, 0.5273], ["N", 0.1667, 0.8333, 0.5273], ["N", 0.0, 0.0, 0.5273], ["N", 0.1667, 0.3333, 0.5273], ["N", 0.3333, 0.6667, 0.5273], ["N", 0.3333, 0.1667, 0.5273], ["N", 0.5, 0.5, 0.5273], ["N", 0.6667, 0.8333, 0.5273], ["N", 0.5, 0.0, 0.5273], ["N", 0.6667, 0.3333, 0.5273], ["N", 0.8333, 0.6667, 0.5273], ["N", 0.8333, 0.1667, 0.5273], ["Ga", 0.0, 0.5, 0.4857], ["Ga", 0.1667, 0.8333, 0.4857], ["Ga", 0.0, 0.0, 0.4857], ["Ga", 0.1667, 0.3333, 0.4857], ["Ga", 0.3333, 0.6667, 0.4857], ["Ga", 0.3333, 0.1667, 0.4857], ["Ga", 0.5, 0.5, 0.4857], ["Ga", 0.6667, 0.8333, 0.4857], ["Ga", 0.5, 0.0, 0.4857], ["Ga", 0.6667, 0.3333, 0.4857], ["Ga", 0.8333, 0.6667, 0.4857], ["Ga", 0.8333, 0.1667, 0.4857], ["N", 0.1667, 0.6667, 0.4721], ["N", 0.3333, 1.0, 0.4721], ["N", 0.1667, 0.1667, 0.4721], ["N", 0.3333, 0.5, 0.4721], ["N", 0.5, 0.8333, 0.4721], ["N", 0.5, 0.3333, 0.4721], ["N", 0.6667, 0.6667, 0.4721], ["N", 0.8333, 1.0, 0.4721], ["N", 0.6667, 0.1667, 0.4721], ["N", 0.8333, 0.5, 0.4721], ["N", 0.0, 0.8333, 0.4721], ["N", 1.0, 0.3333, 0.4721], ["Ga", 0.1667, 0.6667, 0.4306], ["Ga", 0.3333, 1.0, 0.4306], ["Ga", 0.1667, 0.1667, 0.4306], ["Ga", 0.3333, 0.5, 0.4306], ["Ga", 0.5, 0.8333, 0.4306], ["Ga", 0.5, 0.3333, 0.4306], ["Ga", 0.6667, 0.6667, 0.4306], ["Ga", 0.8333, 1.0, 0.4306], ["Ga", 0.6667, 0.1667, 0.4306], ["Ga", 0.8333, 0.5, 0.4306], ["Ga", 0.0, 0.8333, 0.4306], ["Ga", 1.0, 0.3333, 0.4306], ["N", 0.0, 0.5, 0.417], ["N", 0.1667, 0.8333, 0.417], ["N", 0.0, 0.0, 0.417], ["N", 0.1667, 0.3333, 0.417], ["N", 0.3333, 0.6667, 0.417], ["N", 0.3333, 0.1667, 0.417], ["N", 0.5, 0.5, 0.417], ["N", 0.6667, 0.8333, 0.417], ["N", 0.5, 0.0, 0.417], ["N", 0.6667, 0.3333, 0.417], ["N", 0.8333, 0.6667, 0.417], ["N", 0.8333, 0.1667, 0.417], ["Ga", 0.0, 0.5, 0.3754], ["Ga", 0.1667, 0.8333, 0.3754], ["Ga", 0.0, 0.0, 0.3754], ["Ga", 0.1667, 0.3333, 0.3754], ["Ga", 0.3333, 0.6667, 0.3754], ["Ga", 0.3333, 0.1667, 0.3754], ["Ga", 0.5, 0.5, 0.3754], ["Ga", 0.6667, 0.8333, 0.3754], ["Ga", 0.5, 0.0, 0.3754], ["Ga", 0.6667, 0.3333, 0.3754], ["Ga", 0.8333, 0.6667, 0.3754], ["Ga", 0.8333, 0.1667, 0.3754], ["N", 0.1667, 0.6667, 0.3618], ["N", 0.3333, 1.0, 0.3618], ["N", 0.1667, 0.1667, 0.3618], ["N", 0.3333, 0.5, 0.3618], ["N", 0.5, 0.8333, 0.3618], ["N", 0.5, 0.3333, 0.3618], ["N", 0.6667, 0.6667, 0.3618], ["N", 0.8333, 1.0, 0.3618], ["N", 0.6667, 0.1667, 0.3618], ["N", 0.8333, 0.5, 0.3618], ["N", 0.0, 0.8333, 0.3618], ["N", 1.0, 0.3333, 0.3618], ["H", 0.3333, 1.0, 0.3401], ["H", 0.1667, 0.1667, 0.3401], ["H", 0.3333, 0.5, 0.3401], ["H", 0.5, 0.8333, 0.3401], ["H", 0.6667, 0.6667, 0.3401], ["H", 0.6667, 0.1667, 0.3401], ["H", 0.8333, 0.5, 0.3401], ["H", 0.0, 0.8333, 0.3401], ["H", 1.0, 0.3333, 0.3401], ["Ga", 0.0018, 0.4963, 0.9986], ["Ga", 0.1679, 0.8283, 0.9997], ["Ga", 0.0079, 0.997, 0.9976], ["Ga", 0.1661, 0.3277, 0.0023], ["Ga", 0.3311, 0.6602, 0.9996], ["Ga", 0.336, 0.1633, 0.9999], ["Ga", 0.4987, 0.4933, 0.0028], ["Ga", 0.666, 0.8296, 0.0091], ["Ga", 0.5045, 0.0035, 0.9996], ["Ga", 0.6704, 0.3329, 0.0003], ["Ga", 0.834, 0.6728, 0.001], ["Ga", 0.8345, 0.1581, 0.9984], ["N", 0.1668, 0.6609, 0.0138], ["N", 0.3345, 0.9968, 0.0134], ["N", 0.169, 0.1623, 0.0137], ["N", 0.3336, 0.4971, 0.0146], ["N", 0.4977, 0.8303, 0.0132], ["N", 0.5024, 0.3278, 0.0148], ["N", 0.6636, 0.6617, 0.0157], ["N", 0.8382, 0.9942, 0.0136], ["N", 0.673, 0.1672, 0.0135], ["N", 0.8371, 0.503, 0.0121], ["N", 0.0051, 0.8343, 0.0141], ["N", 0.9964, 0.3276, 0.0133], ["Ga", 0.166, 0.6658, 0.055], ["Ga", 0.333, 0.9996, 0.0548], ["Ga", 0.1672, 0.1656, 0.0551], ["Ga", 0.3332, 0.5, 0.0557], ["Ga", 0.4971, 0.833, 0.0559], ["Ga", 0.5001, 0.3315, 0.0557], ["Ga", 0.6666, 0.6642, 0.057], ["Ga", 0.837, 0.0022, 0.0558], ["Ga", 0.6679, 0.1671, 0.0549], ["Ga", 0.8344, 0.5003, 0.0546], ["Ga", 0.0015, 0.8345, 0.0551], ["Ga", 0.9991, 0.3331, 0.0549], ["N", 0.0, 0.5, 0.0688], ["N", 0.1667, 0.8333, 0.0688], ["N", 0.0, 0.0, 0.0688], ["N", 0.1667, 0.3333, 0.0688], ["N", 0.3333, 0.6667, 0.0688], ["N", 0.3333, 0.1667, 0.0688], ["N", 0.5, 0.5, 0.0688], ["N", 0.6667, 0.8333, 0.0688], ["N", 0.5, 0.0, 0.0688], ["N", 0.6667, 0.3333, 0.0688], ["N", 0.8333, 0.6667, 0.0688], ["N", 0.8333, 0.1667, 0.0688], ["Ga", 0.0, 0.5, 0.1104], ["Ga", 0.1667, 0.8333, 0.1104], ["Ga", 0.0, 0.0, 0.1104], ["Ga", 0.1667, 0.3333, 0.1104], ["Ga", 0.3333, 0.6667, 0.1104], ["Ga", 0.3333, 0.1667, 0.1104], ["Ga", 0.5, 0.5, 0.1104], ["Ga", 0.6667, 0.8333, 0.1104], ["Ga", 0.5, 0.0, 0.1104], ["Ga", 0.6667, 0.3333, 0.1104], ["Ga", 0.8333, 0.6667, 0.1104], ["Ga", 0.8333, 0.1667, 0.1104], ["N", 0.1667, 0.6667, 0.124], ["N", 0.3333, 1.0, 0.124], ["N", 0.1667, 0.1667, 0.124], ["N", 0.3333, 0.5, 0.124], ["N", 0.5, 0.8333, 0.124], ["N", 0.5, 0.3333, 0.124], ["N", 0.6667, 0.6667, 0.124], ["N", 0.8333, 1.0, 0.124], ["N", 0.6667, 0.1667, 0.124], ["N", 0.8333, 0.5, 0.124], ["N", 0.0, 0.8333, 0.124], ["N", 1.0, 0.3333, 0.124], ["Ga", 0.1667, 0.6667, 0.1655], ["Ga", 0.3333, 1.0, 0.1655], ["Ga", 0.1667, 0.1667, 0.1655], ["Ga", 0.3333, 0.5, 0.1655], ["Ga", 0.5, 0.8333, 0.1655], ["Ga", 0.5, 0.3333, 0.1655], ["Ga", 0.6667, 0.6667, 0.1655], ["Ga", 0.8333, 1.0, 0.1655], ["Ga", 0.6667, 0.1667, 0.1655], ["Ga", 0.8333, 0.5, 0.1655], ["Ga", 0.0, 0.8333, 0.1655], ["Ga", 1.0, 0.3333, 0.1655], ["N", 0.0, 0.5, 0.1791], ["N", 0.1667, 0.8333, 0.1791], ["N", 0.0, 0.0, 0.1791], ["N", 0.1667, 0.3333, 0.1791], ["N", 0.3333, 0.6667, 0.1791], ["N", 0.3333, 0.1667, 0.1791], ["N", 0.5, 0.5, 0.1791], ["N", 0.6667, 0.8333, 0.1791], ["N", 0.5, 0.0, 0.1791], ["N", 0.6667, 0.3333, 0.1791], ["N", 0.8333, 0.6667, 0.1791], ["N", 0.8333, 0.1667, 0.1791], ["Ga", 0.0, 0.5, 0.2207], ["Ga", 0.1667, 0.8333, 0.2207], ["Ga", 0.0, 0.0, 0.2207], ["Ga", 0.1667, 0.3333, 0.2207], ["Ga", 0.3333, 0.6667, 0.2207], ["Ga", 0.3333, 0.1667, 0.2207], ["Ga", 0.5, 0.5, 0.2207], ["Ga", 0.6667, 0.8333, 0.2207], ["Ga", 0.5, 0.0, 0.2207], ["Ga", 0.6667, 0.3333, 0.2207], ["Ga", 0.8333, 0.6667, 0.2207], ["Ga", 0.8333, 0.1667, 0.2207], ["N", 0.1667, 0.6667, 0.2343], ["N", 0.3333, 1.0, 0.2343], ["N", 0.1667, 0.1667, 0.2343], ["N", 0.3333, 0.5, 0.2343], ["N", 0.5, 0.8333, 0.2343], ["N", 0.5, 0.3333, 0.2343], ["N", 0.6667, 0.6667, 0.2343], ["N", 0.8333, 1.0, 0.2343], ["N", 0.6667, 0.1667, 0.2343], ["N", 0.8333, 0.5, 0.2343], ["N", 0.0, 0.8333, 0.2343], ["N", 1.0, 0.3333, 0.2343], ["H", 0.3333, 1.0, 0.256], ["H", 0.1667, 0.1667, 0.256], ["H", 0.3333, 0.5, 0.256], ["H", 0.5, 0.8333, 0.256], ["H", 0.6667, 0.6667, 0.256], ["H", 0.6667, 0.1667, 0.256], ["H", 0.8333, 0.5, 0.256], ["H", 0.0, 0.8333, 0.256], ["H", 1.0, 0.3333, 0.256], ["O", 0.9472, 0.4736, 0.7668], ["La", 0.2446, 0.4282, 0.8666], ["Al", 0.1642, 0.1844, 0.6466], ["O", 0.0201, 0.1997, 0.7856], ["La", 0.3199, 0.7938, 0.8195], ["O", 0.9243, 0.7214, 0.7443], ["O", 0.9017, 0.3019, 0.889], ["O", 0.7435, 0.6122, 0.7888], ["O", 0.4266, 0.8809, 0.6891], ["O", 0.6523, 0.6001, 0.6854], ["O", 0.1606, 0.1163, 0.7441], ["O", 0.4113, 0.158, 0.7611], ["O", 0.8511, 0.3745, 0.8337], ["O", 0.7364, 0.6816, 0.9102], ["O", 0.254, 0.4985, 0.683], ["O", 0.0264, 0.0281, 0.6335], ["La", 0.7197, 0.1956, 0.9304], ["O", 0.6824, 0.8572, 0.7624], ["La", 0.0728, 0.7697, 0.8608], ["O", 0.7172, 0.0912, 0.8466], ["La", 0.5799, 0.8568, 0.8714], ["O", 0.6597, 0.1856, 0.6862], ["O", 0.3716, 0.9137, 0.7794], ["La", 0.3585, 0.8728, 0.9307], ["Al", 0.1895, 0.4882, 0.6474], ["La", 0.1547, 0.9104, 0.7687], ["O", 0.2248, 0.4527, 0.9152], ["Al", 0.34, 0.1905, 0.7305], ["Al", 0.8788, 0.7435, 0.81], ["O", 0.3545, 0.1873, 0.9603], ["O", 0.3888, 0.1064, 0.7038], ["Al", 0.5096, 0.0782, 0.7696], ["O", 0.942, 0.9239, 0.8036], ["O", 0.575, 0.2681, 0.8482], ["La", 0.4816, 0.59, 0.9258], ["O", 0.386, 0.3531, 0.7141], ["Al", 0.5133, 0.0476, 0.7043], ["O", 0.5203, 0.0795, 0.906], ["La", 0.8583, 0.8769, 0.6653], ["O", 0.3151, 0.1707, 0.6375], ["Al", 0.8503, 0.5653, 0.7666], ["O", 0.4835, 0.5955, 0.8741], ["O", 0.3169, 0.6367, 0.9601], ["La", 0.7764, 0.9996, 0.7991], ["La", 0.6614, 0.6392, 0.7317], ["O", 0.6935, 0.8618, 0.7036], ["La", 0.9223, 0.5843, 0.6551], ["O", 0.1283, 0.7809, 0.6326], ["La", 0.832, 0.332, 0.7264], ["O", 0.371, 0.8546, 0.8674], ["O", 0.503, 0.0402, 0.636], ["La", 0.3893, 0.1133, 0.8731], ["O", 0.2945, 0.3935, 0.8193], ["O", 0.8172, 0.1102, 0.9606], ["O", 0.8707, 0.1166, 0.7371], ["O", 0.5096, 0.479, 0.9645], ["Al", 0.8719, 0.156, 0.8686], ["O", 0.8318, 0.7009, 0.6337], ["O", 0.162, 0.8076, 0.9613], ["O", 0.5362, 0.793, 0.8204], ["La", 0.9583, 0.6725, 0.9344], ["Al", 0.9395, 0.4428, 0.8665], ["O", 0.0248, 0.7212, 0.8015], ["Al", 0.0216, 0.7129, 0.7154], ["O", 0.0173, 0.8005, 0.685], ["O", 0.5943, 0.0496, 0.7378], ["O", 0.6842, 0.339, 0.6374], ["O", 0.1739, 0.335, 0.632], ["Al", 0.5125, 0.3357, 0.9483], ["O", 0.1507, 0.1961, 0.6827], ["La", 0.5, 0.7159, 0.6681], ["O", 0.6461, 0.1502, 0.7951], ["Al", 0.7074, 0.9641, 0.7328], ["O", 0.2599, 0.6023, 0.7882], ["O", 0.5172, 0.0157, 0.9616], ["O", 0.5584, 0.8234, 0.9215], ["O", 0.4832, 0.5015, 0.6369], ["La", 0.8021, 0.8995, 0.9354], ["Al", 0.1649, 0.4792, 0.9482], ["La", 0.1507, 0.1438, 0.8227], ["O", 0.2275, 0.205, 0.8764], ["O", 0.8091, 0.1594, 0.6359], ["Al", 0.2285, 0.3489, 0.7028], ["O", 0.6647, 0.3387, 0.9603], ["Al", 0.6706, 0.1734, 0.6485], ["O", 0.7207, 0.4486, 0.7412], ["La", 0.0457, 0.4123, 0.8038], ["O", 0.0087, 0.2153, 0.8441], ["O", 0.0366, 0.4826, 0.6346], ["La", 0.4693, 0.5863, 0.7946], ["La", 0.2744, 0.94, 0.6624], ["O", 0.0252, 0.018, 0.9583], ["O", 0.0147, 0.4892, 0.9582], ["O", 0.133, 0.8558, 0.904], ["La", 0.5177, 0.3733, 0.6676], ["O", 0.1119, 0.5496, 0.8517], ["O", 0.8423, 0.7148, 0.8463], ["La", 0.2494, 0.6185, 0.7378], ["O", 0.1628, 0.333, 0.9635], ["O", 0.668, 0.8379, 0.6364], ["Al", 0.0464, 0.1865, 0.7488], ["O", 0.8989, 0.5526, 0.8864], ["La", 0.1882, 0.1916, 0.9294], ["Al", 0.6852, 0.2233, 0.8301], ["O", 0.2291, 0.9799, 0.8337], ["O", 0.1296, 0.3547, 0.7324], ["O", 0.9783, 0.5436, 0.7035], ["O", 0.8246, 0.0209, 0.8933], ["O", 0.1851, 0.7887, 0.732], ["O", 0.8273, 0.7225, 0.9644], ["La", 0.672, 0.5298, 0.8731], ["O", 0.4863, 0.3575, 0.9125], ["O", 0.4418, 0.6009, 0.7469], ["O", 0.3214, 0.6505, 0.6342]]}, "structure_after_r2scan": {"lattice_angstrom": [[9.567, 5.524, 0.0], [-9.567, 5.524, 0.0], [0.0, 0.0, 47.068]], "sites_fractional": [["Ga", 0.0048, 0.4968, 0.5956], ["Ga", 0.1578, 0.824, 0.595], ["Ga", 0.9996, 0.0008, 0.5951], ["Ga", 0.166, 0.3345, 0.592], ["Ga", 0.3319, 0.6677, 0.5944], ["Ga", 0.3318, 0.1669, 0.5966], ["Ga", 0.4964, 0.5023, 0.5983], ["Ga", 0.6638, 0.8336, 0.5979], ["Ga", 0.4981, 0.0041, 0.5973], ["Ga", 0.6683, 0.3358, 0.5968], ["Ga", 0.8301, 0.675, 0.595], ["Ga", 0.8305, 0.1646, 0.598], ["N", 0.165, 0.6633, 0.5808], ["N", 0.3278, 0.9976, 0.5836], ["N", 0.1675, 0.1671, 0.5816], ["N", 0.3339, 0.5018, 0.5814], ["N", 0.4991, 0.8375, 0.5834], ["N", 0.4999, 0.3346, 0.5839], ["N", 0.6601, 0.6668, 0.5824], ["N", 0.8311, 0.999, 0.5832], ["N", 0.6655, 0.1689, 0.5826], ["N", 0.8368, 0.5047, 0.5844], ["N", 0.9989, 0.8361, 0.5812], ["N", 0.9951, 0.3284, 0.5816], ["Ga", 0.1665, 0.6661, 0.5403], ["Ga", 0.333, 0.9998, 0.5416], ["Ga", 0.1669, 0.1661, 0.5404], ["Ga", 0.3347, 0.5009, 0.5405], ["Ga", 0.5006, 0.8346, 0.5416], ["Ga", 0.5001, 0.334, 0.5418], ["Ga", 0.665, 0.6667, 0.5413], ["Ga", 0.8326, 0.9999, 0.5416], ["Ga", 0.6667, 0.1669, 0.5415], ["Ga", 0.834, 0.5007, 0.5417], ["Ga", 0.0, 0.8339, 0.5405], ["Ga", 0.9982, 0.3321, 0.5406], ["N", 0.0, 0.5, 0.5273], ["N", 0.1667, 0.8333, 0.5273], ["N", 0.0, 0.0, 0.5273], ["N", 0.1667, 0.3333, 0.5273], ["N", 0.3333, 0.6667, 0.5273], ["N", 0.3333, 0.1667, 0.5273], ["N", 0.5, 0.5, 0.5273], ["N", 0.6667, 0.8333, 0.5273], ["N", 0.5, 0.0, 0.5273], ["N", 0.6667, 0.3333, 0.5273], ["N", 0.8333, 0.6667, 0.5273], ["N", 0.8333, 0.1667, 0.5273], ["Ga", 0.0, 0.5, 0.4857], ["Ga", 0.1667, 0.8333, 0.4857], ["Ga", 0.0, 0.0, 0.4857], ["Ga", 0.1667, 0.3333, 0.4857], ["Ga", 0.3333, 0.6667, 0.4857], ["Ga", 0.3333, 0.1667, 0.4857], ["Ga", 0.5, 0.5, 0.4857], ["Ga", 0.6667, 0.8333, 0.4857], ["Ga", 0.5, 0.0, 0.4857], ["Ga", 0.6667, 0.3333, 0.4857], ["Ga", 0.8333, 0.6667, 0.4857], ["Ga", 0.8333, 0.1667, 0.4857], ["N", 0.1667, 0.6667, 0.4721], ["N", 0.3333, 1.0, 0.4721], ["N", 0.1667, 0.1667, 0.4721], ["N", 0.3333, 0.5, 0.4721], ["N", 0.5, 0.8333, 0.4721], ["N", 0.5, 0.3333, 0.4721], ["N", 0.6667, 0.6667, 0.4721], ["N", 0.8333, 1.0, 0.4721], ["N", 0.6667, 0.1667, 0.4721], ["N", 0.8333, 0.5, 0.4721], ["N", 0.0, 0.8333, 0.4721], ["N", 1.0, 0.3333, 0.4721], ["Ga", 0.1667, 0.6667, 0.4306], ["Ga", 0.3333, 1.0, 0.4306], ["Ga", 0.1667, 0.1667, 0.4306], ["Ga", 0.3333, 0.5, 0.4306], ["Ga", 0.5, 0.8333, 0.4306], ["Ga", 0.5, 0.3333, 0.4306], ["Ga", 0.6667, 0.6667, 0.4306], ["Ga", 0.8333, 1.0, 0.4306], ["Ga", 0.6667, 0.1667, 0.4306], ["Ga", 0.8333, 0.5, 0.4306], ["Ga", 0.0, 0.8333, 0.4306], ["Ga", 1.0, 0.3333, 0.4306], ["N", 0.0, 0.5, 0.417], ["N", 0.1667, 0.8333, 0.417], ["N", 0.0, 0.0, 0.417], ["N", 0.1667, 0.3333, 0.417], ["N", 0.3333, 0.6667, 0.417], ["N", 0.3333, 0.1667, 0.417], ["N", 0.5, 0.5, 0.417], ["N", 0.6667, 0.8333, 0.417], ["N", 0.5, 0.0, 0.417], ["N", 0.6667, 0.3333, 0.417], ["N", 0.8333, 0.6667, 0.417], ["N", 0.8333, 0.1667, 0.417], ["Ga", 0.0, 0.5, 0.3754], ["Ga", 0.1667, 0.8333, 0.3754], ["Ga", 0.0, 0.0, 0.3754], ["Ga", 0.1667, 0.3333, 0.3754], ["Ga", 0.3333, 0.6667, 0.3754], ["Ga", 0.3333, 0.1667, 0.3754], ["Ga", 0.5, 0.5, 0.3754], ["Ga", 0.6667, 0.8333, 0.3754], ["Ga", 0.5, 0.0, 0.3754], ["Ga", 0.6667, 0.3333, 0.3754], ["Ga", 0.8333, 0.6667, 0.3754], ["Ga", 0.8333, 0.1667, 0.3754], ["N", 0.1667, 0.6667, 0.3618], ["N", 0.3333, 1.0, 0.3618], ["N", 0.1667, 0.1667, 0.3618], ["N", 0.3333, 0.5, 0.3618], ["N", 0.5, 0.8333, 0.3618], ["N", 0.5, 0.3333, 0.3618], ["N", 0.6667, 0.6667, 0.3618], ["N", 0.8333, 1.0, 0.3618], ["N", 0.6667, 0.1667, 0.3618], ["N", 0.8333, 0.5, 0.3618], ["N", 0.0, 0.8333, 0.3618], ["N", 1.0, 0.3333, 0.3618], ["H", 0.3333, 1.0, 0.3401], ["H", 0.1667, 0.1667, 0.3401], ["H", 0.3333, 0.5, 0.3401], ["H", 0.5, 0.8333, 0.3401], ["H", 0.6667, 0.6667, 0.3401], ["H", 0.6667, 0.1667, 0.3401], ["H", 0.8333, 0.5, 0.3401], ["H", 0.0, 0.8333, 0.3401], ["H", 1.0, 0.3333, 0.3401], ["Ga", 0.002, 0.499, 0.998], ["Ga", 0.1689, 0.8305, 0.9983], ["Ga", 0.0085, 0.9996, 0.9974], ["Ga", 0.1664, 0.3297, 0.0017], ["Ga", 0.3319, 0.6627, 0.9994], ["Ga", 0.3364, 0.1662, 0.9995], ["Ga", 0.4996, 0.4959, 0.0026], ["Ga", 0.6673, 0.8322, 0.0087], ["Ga", 0.5046, 0.0044, 0.9991], ["Ga", 0.6706, 0.3352, 0.9998], ["Ga", 0.8343, 0.6752, 1.0], ["Ga", 0.8348, 0.1612, 0.9981], ["N", 0.1673, 0.6635, 0.0134], ["N", 0.3349, 0.999, 0.0128], ["N", 0.1696, 0.1649, 0.0136], ["N", 0.334, 0.499, 0.0144], ["N", 0.4986, 0.832, 0.0133], ["N", 0.5031, 0.3302, 0.0146], ["N", 0.6651, 0.6643, 0.0155], ["N", 0.8391, 0.9975, 0.0135], ["N", 0.6727, 0.1692, 0.0133], ["N", 0.8374, 0.5053, 0.0118], ["N", 0.006, 0.8361, 0.0135], ["N", 0.9974, 0.3306, 0.0131], ["Ga", 0.166, 0.6663, 0.0546], ["Ga", 0.3328, 0.9997, 0.0544], ["Ga", 0.1673, 0.166, 0.0549], ["Ga", 0.333, 0.5001, 0.0554], ["Ga", 0.4971, 0.8331, 0.0557], ["Ga", 0.5002, 0.3317, 0.0555], ["Ga", 0.6668, 0.6646, 0.0567], ["Ga", 0.8373, 0.0026, 0.0556], ["Ga", 0.6677, 0.1673, 0.0546], ["Ga", 0.8345, 0.5007, 0.0542], ["Ga", 0.0018, 0.8346, 0.0546], ["Ga", 0.9991, 0.3335, 0.0546], ["N", 0.0, 0.5, 0.0688], ["N", 0.1667, 0.8333, 0.0688], ["N", 0.0, 0.0, 0.0688], ["N", 0.1667, 0.3333, 0.0688], ["N", 0.3333, 0.6667, 0.0688], ["N", 0.3333, 0.1667, 0.0688], ["N", 0.5, 0.5, 0.0688], ["N", 0.6667, 0.8333, 0.0688], ["N", 0.5, 0.0, 0.0688], ["N", 0.6667, 0.3333, 0.0688], ["N", 0.8333, 0.6667, 0.0688], ["N", 0.8333, 0.1667, 0.0688], ["Ga", 0.0, 0.5, 0.1104], ["Ga", 0.1667, 0.8333, 0.1104], ["Ga", 0.0, 0.0, 0.1104], ["Ga", 0.1667, 0.3333, 0.1104], ["Ga", 0.3333, 0.6667, 0.1104], ["Ga", 0.3333, 0.1667, 0.1104], ["Ga", 0.5, 0.5, 0.1104], ["Ga", 0.6667, 0.8333, 0.1104], ["Ga", 0.5, 0.0, 0.1104], ["Ga", 0.6667, 0.3333, 0.1104], ["Ga", 0.8333, 0.6667, 0.1104], ["Ga", 0.8333, 0.1667, 0.1104], ["N", 0.1667, 0.6667, 0.124], ["N", 0.3333, 1.0, 0.124], ["N", 0.1667, 0.1667, 0.124], ["N", 0.3333, 0.5, 0.124], ["N", 0.5, 0.8333, 0.124], ["N", 0.5, 0.3333, 0.124], ["N", 0.6667, 0.6667, 0.124], ["N", 0.8333, 1.0, 0.124], ["N", 0.6667, 0.1667, 0.124], ["N", 0.8333, 0.5, 0.124], ["N", 0.0, 0.8333, 0.124], ["N", 1.0, 0.3333, 0.124], ["Ga", 0.1667, 0.6667, 0.1655], ["Ga", 0.3333, 1.0, 0.1655], ["Ga", 0.1667, 0.1667, 0.1655], ["Ga", 0.3333, 0.5, 0.1655], ["Ga", 0.5, 0.8333, 0.1655], ["Ga", 0.5, 0.3333, 0.1655], ["Ga", 0.6667, 0.6667, 0.1655], ["Ga", 0.8333, 1.0, 0.1655], ["Ga", 0.6667, 0.1667, 0.1655], ["Ga", 0.8333, 0.5, 0.1655], ["Ga", 0.0, 0.8333, 0.1655], ["Ga", 1.0, 0.3333, 0.1655], ["N", 0.0, 0.5, 0.1791], ["N", 0.1667, 0.8333, 0.1791], ["N", 0.0, 0.0, 0.1791], ["N", 0.1667, 0.3333, 0.1791], ["N", 0.3333, 0.6667, 0.1791], ["N", 0.3333, 0.1667, 0.1791], ["N", 0.5, 0.5, 0.1791], ["N", 0.6667, 0.8333, 0.1791], ["N", 0.5, 0.0, 0.1791], ["N", 0.6667, 0.3333, 0.1791], ["N", 0.8333, 0.6667, 0.1791], ["N", 0.8333, 0.1667, 0.1791], ["Ga", 0.0, 0.5, 0.2207], ["Ga", 0.1667, 0.8333, 0.2207], ["Ga", 0.0, 0.0, 0.2207], ["Ga", 0.1667, 0.3333, 0.2207], ["Ga", 0.3333, 0.6667, 0.2207], ["Ga", 0.3333, 0.1667, 0.2207], ["Ga", 0.5, 0.5, 0.2207], ["Ga", 0.6667, 0.8333, 0.2207], ["Ga", 0.5, 0.0, 0.2207], ["Ga", 0.6667, 0.3333, 0.2207], ["Ga", 0.8333, 0.6667, 0.2207], ["Ga", 0.8333, 0.1667, 0.2207], ["N", 0.1667, 0.6667, 0.2343], ["N", 0.3333, 1.0, 0.2343], ["N", 0.1667, 0.1667, 0.2343], ["N", 0.3333, 0.5, 0.2343], ["N", 0.5, 0.8333, 0.2343], ["N", 0.5, 0.3333, 0.2343], ["N", 0.6667, 0.6667, 0.2343], ["N", 0.8333, 1.0, 0.2343], ["N", 0.6667, 0.1667, 0.2343], ["N", 0.8333, 0.5, 0.2343], ["N", 0.0, 0.8333, 0.2343], ["N", 1.0, 0.3333, 0.2343], ["H", 0.3333, 1.0, 0.256], ["H", 0.1667, 0.1667, 0.256], ["H", 0.3333, 0.5, 0.256], ["H", 0.5, 0.8333, 0.256], ["H", 0.6667, 0.6667, 0.256], ["H", 0.6667, 0.1667, 0.256], ["H", 0.8333, 0.5, 0.256], ["H", 0.0, 0.8333, 0.256], ["H", 1.0, 0.3333, 0.256], ["O", 0.9641, 0.4927, 0.7648], ["La", 0.2392, 0.4332, 0.8661], ["Al", 0.1585, 0.1849, 0.6467], ["O", 0.0124, 0.2069, 0.7848], ["La", 0.3059, 0.7974, 0.8254], ["O", 0.9083, 0.7221, 0.7434], ["O", 0.8927, 0.3206, 0.8876], ["O", 0.7058, 0.6178, 0.784], ["O", 0.4126, 0.8864, 0.6895], ["O", 0.6919, 0.5735, 0.6865], ["O", 0.1503, 0.1169, 0.7446], ["O", 0.3999, 0.1568, 0.7608], ["O", 0.8453, 0.389, 0.8325], ["O", 0.7459, 0.7061, 0.907], ["O", 0.2476, 0.5017, 0.6827], ["O", 0.0201, 0.0258, 0.6345], ["La", 0.7127, 0.1945, 0.9299], ["O", 0.6598, 0.8531, 0.7649], ["La", 0.0081, 0.8112, 0.8606], ["O", 0.7178, 0.1053, 0.8462], ["La", 0.5982, 0.8538, 0.8695], ["O", 0.6535, 0.1834, 0.6868], ["O", 0.3579, 0.9234, 0.7844], ["La", 0.3629, 0.8771, 0.9283], ["Al", 0.1806, 0.4863, 0.6475], ["La", 0.1434, 0.911, 0.7708], ["O", 0.2233, 0.462, 0.9147], ["Al", 0.3299, 0.1925, 0.7308], ["Al", 0.8323, 0.7434, 0.8067], ["O", 0.3544, 0.1959, 0.9603], ["O", 0.3855, 0.1178, 0.7033], ["Al", 0.4971, 0.0781, 0.7709], ["O", 0.929, 0.9297, 0.8054], ["O", 0.5666, 0.2733, 0.8478], ["La", 0.4796, 0.5975, 0.926], ["O", 0.3826, 0.3602, 0.7153], ["Al", 0.5037, 0.0525, 0.7052], ["O", 0.4992, 0.1034, 0.9101], ["La", 0.8458, 0.8683, 0.666], ["O", 0.3078, 0.169, 0.6368], ["Al", 0.8546, 0.5774, 0.7689], ["O", 0.4779, 0.5954, 0.8745], ["O", 0.3182, 0.6396, 0.96], ["La", 0.7678, 0.0161, 0.7981], ["La", 0.643, 0.611, 0.7314], ["O", 0.6758, 0.8488, 0.7043], ["La", 0.9078, 0.5805, 0.6568], ["O", 0.1279, 0.7822, 0.6328], ["La", 0.8289, 0.3359, 0.7275], ["O", 0.396, 0.8749, 0.8711], ["O", 0.4993, 0.0359, 0.6362], ["La", 0.3784, 0.1087, 0.8721], ["O", 0.2865, 0.4016, 0.818], ["O", 0.8192, 0.1187, 0.9602], ["O", 0.8522, 0.1032, 0.7386], ["O", 0.5147, 0.4872, 0.9644], ["Al", 0.8713, 0.1744, 0.8681], ["O", 0.8313, 0.7052, 0.6331], ["O", 0.1651, 0.812, 0.9599], ["O", 0.5283, 0.8083, 0.8216], ["La", 0.9608, 0.6848, 0.9326], ["Al", 0.9386, 0.464, 0.8646], ["O", 0.9637, 0.6981, 0.7988], ["Al", 0.0133, 0.7197, 0.7158], ["O", 0.0161, 0.8081, 0.6848], ["O", 0.5764, 0.0417, 0.7387], ["O", 0.6789, 0.3349, 0.6373], ["O", 0.1673, 0.3344, 0.6318], ["Al", 0.5127, 0.3419, 0.9479], ["O", 0.1559, 0.2027, 0.6828], ["La", 0.4796, 0.7347, 0.6691], ["O", 0.6408, 0.1599, 0.7948], ["Al", 0.6868, 0.9512, 0.734], ["O", 0.2525, 0.6186, 0.789], ["O", 0.5183, 0.0099, 0.9612], ["O", 0.5636, 0.8346, 0.9205], ["O", 0.4836, 0.4974, 0.6371], ["La", 0.8049, 0.9094, 0.9343], ["Al", 0.1647, 0.4833, 0.948], ["La", 0.1487, 0.1608, 0.8201], ["O", 0.225, 0.2074, 0.8757], ["O", 0.805, 0.1577, 0.6362], ["Al", 0.2249, 0.3552, 0.7031], ["O", 0.6631, 0.3396, 0.9598], ["Al", 0.6656, 0.1702, 0.6491], ["O", 0.7211, 0.443, 0.7457], ["La", 0.0463, 0.424, 0.804], ["O", 0.0097, 0.2298, 0.844], ["O", 0.0277, 0.4817, 0.6351], ["La", 0.4668, 0.6145, 0.7923], ["La", 0.2555, 0.9448, 0.6635], ["O", 0.0263, 0.0221, 0.9583], ["O", 0.0154, 0.4949, 0.9577], ["O", 0.1136, 0.8759, 0.9023], ["La", 0.5108, 0.3653, 0.6677], ["O", 0.1127, 0.5565, 0.8505], ["O", 0.7748, 0.7145, 0.8423], ["La", 0.2229, 0.6149, 0.7387], ["O", 0.1636, 0.337, 0.963], ["O", 0.656, 0.832, 0.6371], ["Al", 0.0325, 0.1836, 0.7481], ["O", 0.8957, 0.5782, 0.882], ["La", 0.1872, 0.1925, 0.9287], ["Al", 0.6816, 0.2342, 0.8298], ["O", 0.2043, 0.9681, 0.8335], ["O", 0.11, 0.348, 0.7305], ["O", 0.9804, 0.5524, 0.7042], ["O", 0.8344, 0.0398, 0.8925], ["O", 0.176, 0.8011, 0.7332], ["O", 0.8262, 0.7243, 0.9634], ["La", 0.6491, 0.5186, 0.8723], ["O", 0.4893, 0.3753, 0.9126], ["O", 0.4227, 0.6057, 0.7442], ["O", 0.3141, 0.6452, 0.6333]]}, "definitions": "The barrier for holes is the channel's valence edge less the insulator's, and that for electrons is the insulator's conduction edge less the channel's. By our own rule, the glass's valence edge passes over one filled level for every 20 anions, which in oxides usually puts it 0.2 to 0.7 eV under the highest, and with nitrogen can put it further. Its conduction edge passes over up to as many empty levels that are spread over fewer than ten atoms.", "run_times": ["r²SCAN and HSE06 on the channel's crystal (4 atoms): 11 s on 16 vCPUs (Intel Xeon).", "melt, quench and vibrations of the glass with PET-MAD, 6 runs (100 atoms): 806 to 864 s each on 4 vCPUs (Intel Xeon).", "r²SCAN relaxation of the glass in the DFT code, 6 runs (100 atoms): 93 to 363 s each on 16 vCPUs (AMD EPYC, Intel Xeon).", "levels of the glass in the DFT code, once with HSE06 and twice with dielectric-dependent PBE0, 6 runs (100 atoms): 216 to 385 s each on 16 vCPUs (AMD EPYC).", "melt and quench of the insulator on the channel with PET-MAD, 10 runs (282 atoms): 1,189 to 6,987 s each on 16 vCPUs (AMD EPYC).", "r²SCAN relaxation of the stack in the DFT code, 10 runs (372 atoms): 440 to 746 s each on 16 vCPUs (AMD EPYC, Intel Xeon)."]}